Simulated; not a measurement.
{"material": "amorphous SiO₂/largely crystalline HfO₂ with an oxide layer of 50% Sn and 50% Ti, at 10.9×10¹⁴ cations/cm²", "family": "thinner and thicker dipole layers between amorphous silica and largely crystalline hafnia", "design": {"dopant": "Ti", "codopant": "Sn", "share": 50, "cations": 12}, "added_cations_1e14_per_cm2": {"Sn": 5.44, "Ti": 5.44}, "method": "Learned potentials made this structure. NEP89 quenched the two films, and PET-MAD relaxed them, and then, with every mass set to 25 u, melted the middle of the stack at 5000 K, held it at 3200 K for 4.5 ps, cooled it to 1400 K in 9 ps and then to 100 K, and relaxed it. r²SCAN at 500 eV (PAW, Γ point, dipole correction) then relaxed it for up to 12 steps, towards 0.12 eV/Å. Atoms tagged 0 stayed where the potentials put them, and those tagged 2 moved as one body. The undoped stacks' and crystalline oxides' values were calculated beforehand in the DFT code, with the same PAW files. A threshold shift is the vacuum step of a blank, which is the same stack with a layer of HfO₂, less this stack's. The blank's layer has as many cations as this one. What HSE06 adds to the blank is taken from a blank with eight. No cell was tested for whether bonds still join the silica to the hafnia.", "check_against_measurements": "At this dose the method failed its check. With La, Al and Y, mean shifts from the blank were 0.37 V off, where predicting no shift gives 0.29, though the three came out in the measured order. From the stack with no layer, which wasn't the check's zero, they were 0.20 V off. The measured values were interpolated or scaled from other doses, and the other elements and quantities are unchecked at this one. No measured shift was compared for Sn. Measured with Ti alone, in other stacks: about +0.25 V for 1 nm of its oxide (Maeng et al., Applied Physics Letters 96, 082905, 2010).", "limits": "There is no silicon channel, gate metal or fixed charge, and the layer was put at the interface by hand. The potentials have no explicit long-range electrostatics. PET-MAD's energies favour large dipoles more than r²SCAN's do, so it probably exaggerates differences between layers. The slab's free faces can set its gap. The melt's height is fixed by an assumed volume for each oxide, which the added thickness mostly repeats.", "note": "This is one small glass. Its step scatters from glass to glass by 0.6 to 1.2 V, depending on the layer, so only the mean of many is a prediction. A state's shares are as the DFT code divides it among the atoms, and another division would give other shares.", "zero_of_the_shifts": "The blank only adds HfO₂ to HfO₂, which should shift nothing, yet its vacuum step lies 0.41 ± 0.05 V from that of the stack with no layer, for an unknown cause. So the zero of these shifts is unsure by about that much, and those from the blank were mostly more negative than the measured ones. This layer's mean shift is negative from the blank and positive from the stack with no layer, so the calculation doesn't show which way it moves a threshold.", "threshold_shift_of_all_cells_V": {"mean": -0.137, "standard_error": 0.065, "cells": 120, "mean_from_the_stack_with_no_layer": 0.294}, "r2SCAN": {"vacuum_step_hafnia_less_silica_eV": -1.363, "slab_gap_eV": 3.426, "highest_filled_state_shares": {"O": 0.96, "Si": 0.01, "Hf": 0.01, "Sn": 0.02, "Ti": 0.01}, "lowest_empty_state_shares": {"O": 0.32, "Si": 0.01, "Hf": 0.05, "Sn": 0.12, "Ti": 0.51}, "threshold_shift_V": -0.162, "largest_force_left_eV_per_angstrom": 0.116, "dopants": {"Sn": {"effective_coordination_number": 4.86, "oxygen_bond_angstrom": 2.006, "share_of_its_oxygens_on_Si": 0.3, "share_of_its_oxygens_on_Hf": 0.48}, "Ti": {"effective_coordination_number": 4.05, "oxygen_bond_angstrom": 1.846, "share_of_its_oxygens_on_Si": 0.38, "share_of_its_oxygens_on_Hf": 0.38}}, "Si_O_Si_bridges": 38, "oxygens_on_one_Si": 20, "O_O_bonds": 0}, "structure_from_the_learned_potentials": {"cell_angstrom": [10.5, 10.5, 31.0], "elements": "O O Si Si O O O O O Si O O O Si Si Si O O Si O Si O O Si O Si O Si O O O O O O O Si Si O Si O Si Si Si O O O Si Si O Si O O O O Si O O Si O O O O O O Si O O O O O Si O Hf O O O O Hf Hf Hf O O O O O Hf O Hf O Hf O O O O Hf Hf O O Hf O O O Hf Hf Hf O O O O Hf O O Hf O O Hf Hf O O O O O O O O Hf O Hf O O O O Hf O O O Hf Hf O Hf O O Hf O O O O O O O Sn Ti O O O O Sn Ti Ti O O O O O O O Sn Ti O Sn Sn O Ti O O Sn O O Ti O", "tags": "010111000101001111101011001110110110000000100001010000011011101101010011221212221111212121112222121211121222112221121122122111121112122122211212111111111111111111111111111111111111", "positions_angstrom": [[4.548, 9.423, 6.539], [9.854, 3.575, 9.555], [1.286, 8.733, 9.148], [0.575, 2.607, 10.049], [4.802, 8.404, 16.15], [0.108, 1.758, 11.363], [8.358, 1.677, 8.709], [8.595, 7.397, 8.002], [8.01, 4.345, 7.814], [4.422, 6.592, 10.511], [7.079, 8.586, 6.049], [0.497, 4.856, 14.787], [4.397, 6.359, 8.926], [4.321, 5.8, 7.429], [7.843, 0.545, 16.378], [0.512, 9.252, 18.003], [10.326, 8.791, 12.383], [2.678, 3.707, 13.062], [1.325, 6.04, 14.056], [0.946, 1.65, 8.691], [9.36, 7.483, 9.419], [2.76, 8.645, 8.46], [5.989, 1.352, 9.945], [9.735, 3.924, 15.174], [8.089, 6.135, 5.823], [7.242, 4.876, 6.47], [7.736, 7.887, 14.938], [4.368, 1.538, 10.004], [6.728, 1.686, 16.449], [6.336, 0.711, 5.567], [3.822, 0.071, 10.382], [5.983, 6.62, 10.927], [6.229, 2.314, 7.606], [9.066, 8.987, 10.045], [0.979, 0.338, 18.242], [0.662, 1.818, 7.08], [0.393, 9.435, 6.473], [3.767, 2.085, 8.541], [6.037, 2.273, 6.009], [2.039, 2.406, 6.504], [8.977, 3.139, 8.278], [6.831, 1.205, 8.607], [3.049, 9.418, 11.188], [0.237, 0.528, 6.174], [6.647, 10.227, 7.986], [4.456, 2.57, 5.868], [3.451, 2.866, 7.123], [9.014, 9.215, 11.634], [1.895, 8.942, 6.031], [2.308, 4.611, 11.759], [9.952, 2.892, 6.995], [6.951, 3.549, 5.497], [3.434, 4.455, 7.406], [9.718, 8.455, 5.88], [8.378, 7.651, 6.415], [4.176, 2.419, 11.334], [1.7, 3.682, 10.556], [3.227, 8.516, 6.886], [5.573, 3.658, 13.693], [1.335, 5.739, 12.436], [0.501, 0.512, 13.973], [3.613, 6.975, 6.559], [8.204, 0.16, 14.839], [3.782, 7.998, 10.94], [6.135, 9.835, 6.488], [8.625, 6.48, 10.481], [0.512, 7.299, 9.324], [0.551, 7.408, 14.449], [0.296, 9.447, 8.086], [5.799, 5.492, 6.863], [7.438, 6.685, 11.584], [1.551, 9.448, 10.536], [1.489, 0.134, 23.973], [5.324, 8.889, 23.494], [8.783, 5.344, 19.777], [0.121, 0.138, 25.446], [1.126, 7.054, 21.88], [9.326, 1.884, 25.073], [1.488, 7.134, 23.972], [9.326, 8.883, 25.076], [3.955, 7.306, 21.192], [9.345, 2.26, 19.5], [1.851, 9.079, 20.458], [4.712, 0.268, 17.22], [5.369, 7.137, 25.452], [5.558, 8.85, 18.009], [8.181, 0.134, 25.502], [4.854, 5.424, 21.43], [2.601, 1.884, 23.69], [10.284, 5.478, 21.344], [1.897, 8.336, 17.936], [6.452, 1.945, 19.695], [0.122, 7.137, 25.447], [8.181, 3.635, 25.5], [4.073, 8.883, 25.077], [6.738, 7.135, 23.978], [5.699, 9.744, 13.947], [0.074, 5.39, 23.489], [2.633, 7.082, 19.575], [7.849, 1.885, 23.69], [1.596, 1.46, 20.706], [9.194, 1.101, 17.051], [7.686, 3.638, 20.061], [1.489, 3.635, 23.973], [5.268, 8.952, 21.364], [8.18, 7.134, 25.503], [5.369, 0.136, 25.451], [7.85, 5.386, 23.689], [4.359, 7.073, 18.236], [5.248, 1.815, 21.378], [7.852, 8.884, 23.69], [5.37, 3.636, 25.452], [4.073, 5.384, 25.078], [0.846, 5.921, 19.649], [1.182, 3.778, 21.701], [4.074, 1.883, 25.079], [5.471, 2.144, 17.939], [9.086, 7.264, 21.376], [0.074, 8.889, 23.49], [5.323, 5.389, 23.495], [4.003, 3.468, 21.679], [0.121, 3.636, 25.445], [2.928, 3.635, 25.5], [3.326, 5.204, 20.044], [10.155, 9.078, 16.632], [10.268, 1.996, 21.392], [6.5, 3.575, 21.768], [6.738, 0.134, 23.979], [6.387, 0.154, 21.893], [9.122, 3.672, 21.61], [3.816, 0.15, 21.69], [2.929, 0.134, 25.501], [3.064, 7.346, 16.37], [0.074, 1.889, 23.488], [2.602, 8.885, 23.686], [9.839, 0.097, 21.578], [9.325, 5.384, 25.075], [6.737, 3.635, 23.978], [5.322, 1.89, 23.494], [2.578, 3.332, 20.204], [2.804, 6.279, 14.698], [2.928, 7.134, 25.5], [10.458, 8.751, 21.226], [2.601, 5.385, 23.688], [4.436, 3.837, 17.787], [10.249, 3.437, 16.685], [7.118, 7.134, 17.964], [9.519, 2.796, 14.022], [8.46, 0.094, 12.307], [7.362, 9.647, 17.131], [8.605, 7.824, 16.73], [5.661, 5.185, 17.804], [8.337, 4.664, 15.374], [6.633, 8.731, 19.862], [1.212, 3.322, 18.654], [2.834, 9.597, 12.768], [1.189, 9.163, 13.825], [9.829, 1.34, 12.993], [10.421, 1.903, 18.034], [6.399, 7.077, 21.847], [6.937, 3.884, 18.04], [4.281, 9.474, 19.503], [3.861, 1.418, 14.393], [2.489, 9.213, 15.404], [10.033, 8.734, 19.212], [6.138, 5.403, 19.857], [6.684, 5.039, 14.465], [7.381, 9.326, 13.885], [2.309, 5.846, 17.482], [4.254, 10.213, 15.284], [0.545, 5.074, 17.797], [5.671, 5.64, 16.022], [2.854, 0.102, 20.159], [3.629, 5.374, 11.204], [7.701, 8.257, 12.141], [7.575, 6.968, 20.043], [9.734, 6.29, 17.101], [7.53, 5.707, 12.83], [4.163, 2.69, 13.163], [3.895, 1.787, 19.589]]}, "structure_after_r2SCAN": {"cell_angstrom": [10.5, 10.5, 31.0], "elements": "O O Si Si O O O O O Si O O O Si Si Si O O Si O Si O O Si O Si O Si O O O O O O O Si Si O Si O Si Si Si O O O Si Si O Si O O O O Si O O Si O O O O O O Si O O O O O Si O Hf O O O O Hf Hf Hf O O O O O Hf O Hf O Hf O O O O Hf Hf O O Hf O O O Hf Hf Hf O O O O Hf O O Hf O O Hf Hf O O O O O O O O Hf O Hf O O O O Hf O O O Hf Hf O Hf O O Hf O O O O O O O Sn Ti O O O O Sn Ti Ti O O O O O O O Sn Ti O Sn Sn O Ti O O Sn O O Ti O", "tags": "010111000101001111101011001110110110000000100001010000011011101101010011221212221111212121112222121211121222112221121122122111121112122122211212111111111111111111111111111111111111", "positions_angstrom": [[4.548, 9.423, 6.539], [9.845, 3.574, 9.559], [1.286, 8.733, 9.148], [0.584, 2.621, 10.028], [4.779, 8.436, 16.012], [0.155, 1.742, 11.328], [8.358, 1.677, 8.709], [8.595, 7.397, 8.002], [8.01, 4.345, 7.814], [4.435, 6.572, 10.509], [7.079, 8.586, 6.049], [0.451, 4.906, 14.629], [4.397, 6.359, 8.926], [4.321, 5.8, 7.429], [7.788, 0.629, 16.244], [0.476, 9.336, 17.846], [10.307, 8.726, 12.393], [2.622, 3.719, 13.021], [1.382, 6.053, 13.972], [0.946, 1.65, 8.691], [9.369, 7.47, 9.408], [2.76, 8.645, 8.46], [5.992, 1.37, 9.948], [9.716, 3.967, 15.054], [8.089, 6.135, 5.823], [7.242, 4.876, 6.47], [7.711, 7.977, 14.83], [4.364, 1.505, 9.983], [6.647, 1.744, 16.292], [6.336, 0.711, 5.567], [3.868, 0.002, 10.296], [5.993, 6.614, 10.918], [6.229, 2.314, 7.606], [9.1, 8.978, 10.019], [0.931, 0.422, 18.09], [0.662, 1.818, 7.08], [0.393, 9.435, 6.473], [3.767, 2.085, 8.541], [6.037, 2.273, 6.009], [2.039, 2.406, 6.504], [8.977, 3.139, 8.278], [6.831, 1.205, 8.607], [3.073, 9.404, 11.158], [0.237, 0.528, 6.174], [6.647, 10.227, 7.986], [4.456, 2.57, 5.868], [3.451, 2.866, 7.123], [9.032, 9.197, 11.603], [1.895, 8.942, 6.031], [2.313, 4.629, 11.706], [9.952, 2.892, 6.995], [6.951, 3.549, 5.497], [3.434, 4.455, 7.406], [9.718, 8.455, 5.88], [8.378, 7.651, 6.415], [4.093, 2.337, 11.324], [1.701, 3.714, 10.503], [3.227, 8.516, 6.886], [5.572, 3.645, 13.562], [1.378, 5.812, 12.343], [0.478, 0.545, 13.915], [3.613, 6.975, 6.559], [8.183, 0.25, 14.713], [3.764, 7.956, 10.968], [6.135, 9.835, 6.488], [8.633, 6.467, 10.463], [0.512, 7.299, 9.324], [0.712, 7.444, 14.479], [0.296, 9.447, 8.086], [5.799, 5.492, 6.863], [7.45, 6.688, 11.56], [1.558, 9.443, 10.538], [1.433, 0.18, 23.824], [5.268, 8.935, 23.345], [8.742, 5.368, 19.605], [0.065, 0.184, 25.297], [1.062, 7.109, 21.742], [9.27, 1.93, 24.925], [1.433, 7.18, 23.823], [9.27, 8.929, 24.927], [3.905, 7.358, 21.057], [9.283, 2.289, 19.374], [1.795, 9.131, 20.322], [4.684, 0.296, 17.125], [5.313, 7.183, 25.303], [5.516, 8.892, 17.878], [8.125, 0.18, 25.353], [4.794, 5.48, 21.29], [2.545, 1.93, 23.541], [10.236, 5.523, 21.201], [1.846, 8.407, 17.8], [6.411, 1.982, 19.549], [0.066, 7.183, 25.298], [8.125, 3.681, 25.352], [4.018, 8.929, 24.928], [6.682, 7.181, 23.829], [5.683, 9.862, 13.829], [0.018, 5.436, 23.34], [2.584, 7.152, 19.435], [7.793, 1.931, 23.541], [1.577, 1.52, 20.575], [9.125, 1.2, 16.93], [7.651, 3.661, 19.922], [1.433, 3.681, 23.824], [5.224, 8.99, 21.223], [8.124, 7.18, 25.354], [5.314, 0.182, 25.302], [7.794, 5.432, 23.54], [4.306, 7.115, 18.083], [5.212, 1.862, 21.236], [7.796, 8.93, 23.541], [5.314, 3.682, 25.303], [4.017, 5.43, 24.929], [0.768, 6.056, 19.511], [1.139, 3.831, 21.551], [4.018, 1.929, 24.93], [5.406, 2.186, 17.811], [9.029, 7.3, 21.208], [0.019, 8.935, 23.341], [5.267, 5.435, 23.346], [3.958, 3.513, 21.531], [0.065, 3.682, 25.296], [2.873, 3.681, 25.352], [3.261, 5.268, 19.917], [10.134, 9.169, 16.464], [10.243, 2.052, 21.248], [6.46, 3.61, 21.618], [6.682, 0.18, 23.83], [6.339, 0.202, 21.739], [9.074, 3.717, 21.472], [3.771, 0.194, 21.565], [2.873, 0.18, 25.352], [3.011, 7.383, 16.227], [0.018, 1.935, 23.339], [2.546, 8.931, 23.537], [9.849, 0.148, 21.443], [9.269, 5.43, 24.926], [6.682, 3.681, 23.829], [5.267, 1.936, 23.345], [2.55, 3.383, 20.056], [2.877, 6.216, 14.6], [2.872, 7.18, 25.351], [10.404, 8.794, 21.064], [2.545, 5.431, 23.539], [4.34, 3.866, 17.672], [10.256, 3.502, 16.559], [7.088, 7.206, 17.825], [9.498, 2.842, 13.905], [8.485, 0.097, 12.218], [7.326, 9.729, 17.005], [8.578, 7.927, 16.622], [5.565, 5.213, 17.676], [8.288, 4.628, 15.311], [6.586, 8.765, 19.725], [1.101, 3.425, 18.592], [2.855, 9.656, 12.728], [1.191, 9.219, 13.766], [9.813, 1.367, 12.925], [10.37, 1.979, 17.905], [6.35, 7.119, 21.698], [6.844, 3.92, 17.902], [4.23, 9.503, 19.379], [3.797, 1.496, 14.42], [2.484, 9.29, 15.331], [9.972, 8.825, 19.04], [6.08, 5.455, 19.716], [6.656, 5.014, 14.39], [7.362, 9.403, 13.772], [2.23, 5.912, 17.357], [4.248, 10.253, 15.183], [0.46, 5.168, 17.693], [5.615, 5.666, 15.899], [2.82, 0.149, 20.042], [3.683, 5.322, 11.185], [7.694, 8.27, 12.076], [7.521, 6.996, 19.886], [9.677, 6.354, 16.903], [7.556, 5.721, 12.81], [4.107, 2.7, 13.131], [3.857, 1.821, 19.454]]}, "run_times": ["melt and quench of 2 cells with the learned potential PET-MAD, 64 runs (180 atoms): 2,502 to 6,397 s each on 4 vCPUs (AMD EPYC, Intel Xeon).", "r²SCAN relaxation, 127 runs (180 atoms): 124 to 801 s each on 16 vCPUs (AMD EPYC, Intel Xeon).", "HSE06 single point, 4 runs (180 atoms): 538 to 1,555 s each on 16 vCPUs (AMD EPYC, Intel Xeon)."]}